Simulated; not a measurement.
{"formula": "CH3NH3AsO2·H2O", "space_group": "P2_1", "property": "Pockels effect", "method": {"name": "r²SCAN perturbation theory for χ⁽²⁾, the Raman tensors and the Born charges, and r²SCAN+rVV10 finite displacements for the vibrations at Γ, in a clamped cell at 0 K and at low optical frequency", "program": "The DFT code, with our own scripts for combining those by Veithen, Gonze and Ghosez's formula", "known_error": "In our tests on ten bulk crystals with gaps over 1.5 eV in r²SCAN, a main entry was typically 16% from the measured one and 0.6 to 1.3 times it, but three or four times off against films of AlN and GaN, and other entries were rougher."}, "notes": ["r is in Voigt's notation, with x along a, y along b and z normal to both. Symmetry gives the entries that aren't listed, and all change sign in the inverted crystal.", "Each largest value is over all polarisations of the light and directions of the field. The field's sense, which isn't given, is the one that makes r positive, and its parts' signs follow that.", "A field E changes the refractive index n by −n³rE/2.", "The groups that contain hydrogen are held in one orientation here. In a real crystal such groups often turn or are disordered, which can average their share of the effect away.", "The electrons' and the ions' parts are given for the six largest entries only.", "The remaining notes are on the crystal's structure and ground state.", "The gap in r²SCAN+rVV10 is typically 20 to 30% too narrow, by our tests."], "structure": {"cell": {"a": 5.411, "b": 4.652, "c": 10.226, "beta": 94.47}, "sites": [["C", "2a", 0.0411, 0, 0.1603], ["H", "2a", 0.1102, 1.0002, 0.3623], ["H", "2a", 0.1212, 0.4986, 0.9097], ["H", "2a", 0.149, 0.1939, 0.1462], ["H", "2a", 0.1491, 0.6806, 0.6899], ["H", "2a", 0.1453, 0.3096, 0.6904], ["H", "2a", 0.1549, 0.8116, 0.145], ["H", "2a", 0.4206, 0.0025, 0.85], ["H", "2a", 0.4989, 0.8283, 0.9804], ["As", "2a", 0.4371, 0.4883, 0.395], ["O", "2a", 0.3004, 0.9944, 0.6877], ["O", "2a", 0.4349, 0.1094, 0.4431], ["O", "2a", 0.4859, 0.5156, 0.0635], ["N", "2a", 0.0415, 0.4964, 0.7048]], "relaxed_in": "r²SCAN+rVV10", "starting_structure": "a measured one from the Crystallography Open Database"}, "values": {"largest_r_pm_per_V": 0.85, "largest_n3r_pm_per_V": 3.91, "largest_n3r_over_the_permittivity_along_the_field_pm_per_V": 0.65, "of_the_largest_r": {"light_polarised": "along b", "field": "along b", "electrons_part_pm_per_V": 0.23, "ions_part_pm_per_V": 0.62, "clamped_permittivity_along_the_field": 6.05, "vibrations_that_give_most": [{"frequency_cm-1": 447, "part_pm_per_V": 1.23, "kinetic_energy": "66% on O and 33% on As"}, {"frequency_cm-1": 248, "part_pm_per_V": -0.44, "kinetic_energy": "56% on O, 22% on N and 12% on H"}]}, "r_pm_per_V": {"r22": -0.85, "r63": -0.43, "r43": 0.3, "r32": 0.26, "r52": -0.24, "r12": 0.22, "r61": -0.12, "r41": -0.09}, "electrons_parts_pm_per_V": {"r22": -0.23, "r63": -0.12, "r43": -0.12, "r32": -0.14, "r52": -0.13, "r12": 0.04}, "ions_parts_pm_per_V": {"r22": -0.62, "r63": -0.31, "r43": 0.42, "r32": 0.4, "r52": -0.11, "r12": 0.18}, "refractive_indices_for_light_polarised": {"at θ = 63° from z and φ = 0° from x": 1.555, "at θ = 27° from z and φ = 180° from x": 1.602, "along b": 1.662}}, "ground_state": {"method": "r²SCAN+rVV10", "program": "dft", "energy_above_hull_meV_per_atom": 66, "magnetic_order": "none"}, "notes_on_the_results": {"notes": ["The electrons' response keeps r²SCAN's own gap, which is about 4.4 eV on its k-mesh, though a mesh can miss the band edges. The cell is clamped, as above its acoustic resonances, so the part that a piezoelectric strain adds is left out.", "An assumed error of 0.06 eV/Å² in the force constants could change the largest r by about 0.24 pm/V.", "The product n³r is largest for about the same light and field as r.", "The ratio of n³r to the clamped permittivity along the field is largest for about the same light and field as r."]}, "run_times": {"this_property": ["r²SCAN DFPT Raman tensors and χ⁽²⁾ with their ground state (28 atoms, 24 k-points, 40-point k-mesh for the density and further k-points of its own for the field's response): 49 s on 16 vCPUs (AMD EPYC).", "r²SCAN+rVV10 finite-difference Γ-point phonons with their ground state (28 atoms, 40 k-points): 3.9 min on 16 vCPUs (AMD EPYC).", "r²SCAN DFPT permittivity and Born charges with their ground state (28 atoms, 40 k-points, further k-points of its own for the field's response): 8 s on 16 vCPUs (AMD EPYC).", "Together these used 77 vCPU-minutes."]}}